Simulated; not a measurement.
{"formula": "Ni8PtB2", "space_group": "C2/m", "property": "electric field gradients and quadrupole couplings", "method": {"name": "r²SCAN", "program": "our DFT code", "known_error": "These runs use our DFT code's usual PAW data, as the ground state did."}, "notes": ["The gradients are for atoms at rest. Vzz is the tensor's principal value of largest size. A coupling is the size of eQVzz/h, for the isotope's tabulated quadrupole moment Q (Stone, IAEA, INDC(NDS)-0833, 2021). A site's number counts its element's sites in the structure's order.", "Spin–orbit coupling is left out, which can move the gradients at and beside Pt. In our tests it moved some heavy elements' by next to nothing, and Bi's in Bi₂Se₃ by over half.", "We haven't compared a gradient at Pt with measurement, so the known error doesn't cover it.", "The gradients are those of the magnetic state, whose order, uneven filling of the orbitals or slight distortion can give a site a gradient or an asymmetry that the structure's symmetry forbids. Where it makes a site's atoms differ, the largest is given. An NQR line leaves out the hyperfine field of that order, which would split it."], "caution": "Some of these results are doubtful; see the notes after them.", "values": {"sites": {"Ni1": {"Vzz_1e21_V_per_m2": -0.5, "asymmetry": 0.7, "isotope": "61Ni", "quadrupole_coupling_size_MHz": 1.97, "highest_NQR_line_MHz": 1.06}, "Ni2": {"Vzz_1e21_V_per_m2": 2.43, "asymmetry": 0.55, "isotope": "61Ni", "quadrupole_coupling_size_MHz": 9.53, "highest_NQR_line_MHz": 5.0}, "Ni3": {"Vzz_1e21_V_per_m2": 1.69, "asymmetry": 0.77, "isotope": "61Ni", "quadrupole_coupling_size_MHz": 6.64, "highest_NQR_line_MHz": 3.63}, "Pt": {"Vzz_1e21_V_per_m2": -3.22, "asymmetry": 0.88, "Vzz_axis": "at 90° to its shortest bond (to Ni)"}, "B": {"Vzz_1e21_V_per_m2": -0.25, "asymmetry": 0.72, "isotope": "11B", "quadrupole_coupling_size_MHz": 0.249, "highest_NQR_line_MHz": 0.135}}}, "structure": {"cell": {"a": 6.309, "b": 9.413, "c": 3.9, "beta": 103.34}, "sites": [["Ni", "4g", 0, 0.2592, 0], ["Ni", "4i", 0.3981, 0, 0.2089], ["Ni", "8j", 0.2001, 0.1327, 0.585], ["Pt", "2a", 0, 0, 0], ["B", "4h", 0, 0.3181, 0.5]], "relaxed_in": "r²SCAN", "starting_structure": "a calculated one from the Alexandria database"}, "ground_state": {"method": "r²SCAN", "program": "our DFT code", "energy_above_hull_meV_per_atom": 98, "magnetic_order": "ferromagnetic", "kind_of_order_is_decided_in_this_method": false}, "notes_on_the_results": {"notes": ["By Löwdin's projections in our DFT code, Pt's d orbitals hold 9.02 electrons, and dxy + dx²−y² − (dxz + dyz)/2 − dz² is −0.03, with z along the axis of Vzz. These counts move charge from anions to cations, so they compare only between sites with like neighbours, and to about 0.03 electron. A positive imbalance makes Vzz more positive, but uneven p orbitals, which aren't counted, often outweigh it.", "The gradient at Pt is what is left of large parts that cancel.", "The gradient at Ni1, Ni2 and Ni3 is less sure than the known error says. In our repeats of gradients over 0.3 × 10²¹ V/m² that passed our other checks, our DFT code's and VASP's sizes differed by over a quarter at 17 of 48 sites of Ni, against 4% of the sites of most other elements.", "At Ni1, Ni2, Ni3 and B, a coarser mesh of k-points may change the gradient by up to a quarter, or by 0.04 × 10²¹ V/m² where it is small.", "Where the asymmetry is near 1, Vzz's sign and axis say little.", "The remaining notes are on the crystal's structure and ground state.", "The magnetic order is undecided, since the lowest states are too close to rank with confidence. DFT often gives a metal weak moments that the real one lacks, so this one's may not be real.", "The moments vanish in a run with spin–orbit coupling, so the magnetic order that is given may exist only without it."]}, "run_times": {"this_property": ["Our DFT code, r²SCAN single point with electric field gradients (11 atoms, 1,664 k-points, spin-polarised): 3.6 min on 16 vCPUs (Intel Xeon).", "Our DFT code, r²SCAN single point with electric field gradients on a coarser k-mesh as a check (11 atoms, 896 k-points, spin-polarised): 56 s on 16 vCPUs (Intel Xeon).", "Our DFT code, r²SCAN single point (11 atoms, 896 k-points, spin-polarised): 1.7 min on 16 vCPUs (AMD EPYC).", "Together these used 1.7 vCPU-hours."]}}